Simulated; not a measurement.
{"formula": "RbKMg2P2", "space_group": "P4mm", "property": "Bader charges", "method": {"name": "r²SCAN+rVV10, with Bader's analysis of the density", "program": "our DFT code", "known_error": "In our tests on over 100 crystals, our DFT code's and VASP's mean charges of an element differed by 0.01 e in the median, and by about 0.3 e at most, in perchlorates, where our DFT code's match a calculation with all the electrons."}, "notes": ["A Bader charge is not an oxidation state: in a salt it's usually smaller, and in an alloy it also counts how the atoms share the space.", "Our own script averages the atoms' charges, and gives any maximum of the density on a bond between two like atoms of a non-metal or metalloid to those atoms.", "The remaining notes are on the crystal's structure and ground state.", "The gap in r²SCAN+rVV10 is typically 20 to 30% too narrow, by our tests."], "structure": {"cell": {"a": 4.455, "c": 7.712}, "sites": [["Rb", "1a", 0, 0, 0], ["K", "1b", 0.5, 0.5, 0.2793], ["Mg", "2c", 0.5, 0, 0.6329], ["P", "1a", 0, 0, 0.4517], ["P", "1b", 0.5, 0.5, 0.8128]], "relaxed_in": "r²SCAN+rVV10", "starting_structure": "a calculated one from the Open Quantum Materials Database"}, "values": {"mean_charges_e": {"Rb": 0.72, "K": 0.76, "Mg": 1.6, "P": -2.33}, "mean_basin_volumes_Å3": {"Rb": 28.9, "K": 22.9, "Mg": 6.6, "P": 44.0}}, "ground_state": {"method": "r²SCAN+rVV10", "program": "our DFT code", "energy_above_hull_meV_per_atom": 4, "magnetic_order": "none"}, "run_times": {"this_property": ["Our DFT code, r²SCAN+rVV10 single point with Bader charges (6 atoms, 294 k-points): 8 s on 4 vCPUs (AMD EPYC)."]}}